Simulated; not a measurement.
{"formula": "BaZnO2", "space_group": "P3_121", "property": "surface energy and band edges", "of": {"face": "(1 0 -1 0)", "terminations": ["ZnO, with ZnO at 0.82 Å beneath it as cut", "Ba, with O at 0.25 Å beneath it as cut"]}, "method": {"name": "r²SCAN on a slab, with HSE06 for the band edges that are marked so", "program": "dft", "known_error": "In our tests on ten faces, ionisation energies were on average 0.4 eV off in HSE06 and 0.8 in r²SCAN, and up to 1.1 and 1.7 too low (MgO), and seven faces' affinities 0.3 and 0.4 eV off on average, and up to 0.9 and 1.2; the surface energy is untested."}, "notes": ["The band edges are the crystal's own, and leave out the face's states in the gap, which either side may hold.", "The cut breaks 20.2 Ba–O (2.66 to 3.27 Å) and 5.1 Zn–O (1.92 to 2.02 Å) bonds per nm², for the two new faces together.", "The slab's two sides differ, so its energy and stress are their means, and any pair of numbers is in the order of the terminations.", "The slab is bare and stoichiometric. A learned potential (PET-OMat) chose its cut and starting positions, from which r²SCAN relaxed it, with its middle held. A reconstruction may have been missed.", "The remaining notes are on the crystal's structure and ground state.", "The gap in r²SCAN is typically 20 to 30% too narrow, by our tests."], "values": {"mean_surface_energy_J_per_m2": 0.97, "ionisation_energy_eV": [5.38, 3.22], "electron_affinity_eV": [2.53, 0.36], "ionisation_energy_hse06_eV": [6.06, 3.95], "electron_affinity_hse06_eV": [2.12, 0.01], "filled_surface_states_above_valence_top_eV": 0.19, "empty_surface_states_below_conduction_bottom_eV": 0.35, "mean_tensile_surface_stress_averaged_over_directions_N_per_m": 0.4, "outer_atoms_move_out_from_slab_middle_A": [{"Zn": -0.33, "O": -0.01}, {"Ba": -0.17}]}, "structure": {"cell": {"a": 5.881, "c": 6.729}, "sites": [["Ba", "3a", 0.346, 0, "1/3"], ["Zn", "3b", 0.4162, 0, "5/6"], ["O", "6c", 0.1272, 0.7036, 0.9593]], "relaxed_in": "r²SCAN", "starting_structure": "a measured one from the Crystallography Open Database", "slab": {"atoms": 48, "thickness_A": 20.4, "surface_cell": {"a": 5.88, "b": 6.73, "gamma": 90.0}}}, "ground_state": {"method": "r²SCAN", "program": "dft", "energy_above_hull_meV_per_atom": 0, "magnetic_order": "none"}, "notes_on_the_results": {"notes": ["Another cut of this face gives 0.99 J/m², as the mean of its two sides."]}, "run_times": {"this_property": ["The learned potential PET-OMat, screening and relaxations of candidate slabs, 3 runs (at most 128 atoms): from 47 s (1 face) to 6.4 min (12 faces) on 16 vCPUs, summing to 8.6 min.", "r²SCAN relaxation in a fixed cell, 8 runs (cell with vacuum): from 68 s (36 atoms, 9 k-points, 7 steps) to 9.6 min (72 atoms, 6 k-points, 6 steps) on 16 vCPUs, summing to 31 min.", "r²SCAN single point, 12 runs (cell with vacuum): from 18 s (36 atoms, 12 k-points) to 2.4 min (72 atoms, 8 k-points) on 16 vCPUs (AMD EPYC), summing to 8.1 min.", "r²SCAN single point, 6 runs: from 8 s (12 atoms, 60 k-points) to 43 s (48 atoms, 3 k-points, cell with vacuum) on 4 vCPUs, summing to 2.6 min.", "r²SCAN single point with band energies, 4 runs (cell with vacuum): from 1.7 min (48 atoms, 12 k-points, bands at 29 k-points) to 4.1 min (72 atoms, 8 k-points, bands at 22 k-points) on 16 vCPUs, summing to 13 min.", "r²SCAN single point with band energies, 2 runs (12 atoms, bands at 1 k-point): 4 s (4×4×4 k-mesh) and 7 s (36 k-points) on 4 vCPUs.", "HSE06 single point with band energies (12 atoms, 4×4×4 k-mesh, bands at 1 k-point): 1.7 min on 16 vCPUs (Intel Xeon).", "HSE06 single point, 4 runs (cell with vacuum): from 4.5 min (36 atoms, 6 k-points) to 12 min (48 atoms, 6 k-points) on 16 vCPUs, summing to 32 min.", "Together these used 25 vCPU-hours.", "These runs were for 4 cuts of its faces together."]}}